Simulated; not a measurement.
{"formula": "BaCoO3", "space_group": "P6_3/mmc", "property": "surface energy and band edges", "of": {"face": "(1 0 -1 1)", "terminations": ["half a plane of O, with Co at 0.36 Å beneath it as cut", "half a plane of O, with Ba at 1.08 Å beneath it as cut"]}, "method": {"name": "r²SCAN+U (U = 2.3 eV on Co) on a slab", "program": "dft"}, "notes": ["The cut leaves half of one plane on each side, and a face that ends in a whole plane can have very different values.", "The cut breaks 25.8 Ba–O (2.84 to 3.00 Å) and 7.7 Co–O (1.87 to 1.89 Å) bonds per nm², for the two new faces together.", "The slab's two sides differ, so its energy and stress are their means, and any pair of numbers is in the order of the terminations.", "In the slab's middle, the orbitals that have a U started from the crystal's own filling. Near its faces they went on from a thinner slab's, which had started from that too. The free atoms were slightly shaken. The outer ions' other fillings weren't searched, and one may lie lower.", "The slab is bare and stoichiometric. A learned potential (PET-OMat) chose its cut and starting positions, from which r²SCAN+U relaxed it, with its middle held.", "The remaining notes are on the crystal's structure and ground state.", "In our tests on oxides, the gap in r²SCAN with a U missed measured ones by 0.5 eV on average, and was about as often too wide as too narrow.", "r²SCAN+U can choose the wrong magnetic order, or give one to a crystal that really has none."], "caution": "Some of these results are doubtful; see the notes after them.", "values": {"mean_surface_energy_J_per_m2": null, "ionisation_energy_eV": null, "electron_affinity_eV": null}, "structure": {"cell": {"a": 5.668, "c": 4.76}, "sites": [["Ba", "2c", "1/3", "2/3", 0.25], ["Co", "2a", 0, 0, 0], ["O", "6h", 0.8523, 0.7046, 0.25]], "relaxed_in": "r²SCAN+U (U = 2.3 eV on Co)", "starting_structure": "a calculated one from the Materials Project", "slab": {"atoms": 50, "thickness_A": 17.1, "surface_cell": {"a": 5.67, "b": 7.4, "gamma": 67.5}}}, "ground_state": {"method": "r²SCAN+U", "program": "dft", "energy_above_hull_meV_per_atom": 0, "magnetic_order": "ferromagnetic", "kind_of_order_is_decided_in_this_method": false}, "notes_on_the_results": {"notes": ["The slab, or the cell that it's set against, may not have kept the crystal's state of spins and orbitals. So its figures are unreliable, and none is given as a value.", "The remaining notes are on the crystal's structure and ground state.", "The magnetic order is undecided, since the lowest states are too close to rank with confidence.", "The gap depends on the order: in r²SCAN+U and on the same k-points, another state, with opposed spins and no net moment, has a gap that is 0.05 eV wider."], "on_the_method": {"known_error": "None applies, since it gives no value."}}, "run_times": {"this_property": ["The learned potential PET-OMat, first guess at the structure, which DFT may not use (10 atoms): 12 s on 4 vCPUs (AMD EPYC).", "The learned potential PET-OMat, screening and relaxations of candidate slabs, 3 runs (at most 96 atoms): from 75 s (1 face) to 2.5 min (12 faces) on 16 vCPUs, summing to 5.4 min.", "r²SCAN+U relaxation in a fixed cell, 8 runs (spin-polarised): from 22 s (10 atoms, 96 k-points, 5 steps) to 6.8 min (40 atoms, 8 k-points, cell with vacuum, 19 steps) on 16 vCPUs (AMD EPYC), summing to 19 min.", "r²SCAN+U single point, 4 runs (10 atoms, spin-polarised): from 19 s (135 k-points) to 34 s (96 k-points) on 4 vCPUs (AMD EPYC), summing to 1.8 min.", "r²SCAN+U single point, 6 runs (spin-polarised, cell with vacuum): from 43 s (30 atoms, 20 k-points) to 2.6 min (50 atoms, 12 k-points) on 16 vCPUs (AMD EPYC), summing to 9.4 min.", "r²SCAN+U single point with band energies (50 atoms, 12 k-points, bands at 29 k-points, spin-polarised, cell with vacuum): 3.0 min on 16 vCPUs (AMD EPYC).", "r²SCAN+U single point with band energies (10 atoms, 75 k-points, bands at 1 k-point, spin-polarised): 14 s on 4 vCPUs (AMD EPYC).", "HSE06 single point with band energies (10 atoms, 75 k-points, bands at 2 k-points, spin-polarised): 58 s on 16 vCPUs (AMD EPYC).", "Together these used 10 vCPU-hours.", "These runs were for 4 cuts of its faces together."]}}